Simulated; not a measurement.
{"series": "Core levels after a step on hydroxylated hexagonal La₂O₃(0001), with 10.0 OH per nm²: AlEt₃ monomer loses one Et after another, the first as it arrives from the gas", "what_changes": "the number of ligands already lost", "about": "These values are gathered from the members' own records, and the series may have further members that aren't given here. A pair of members is compared in the methods that have both. The methods disagree on it if two put it in opposite orders, each by more than any stated margin, and it's otherwise too close to tell if one is within that margin. Signs are counted likewise. A percentage is null where the mean size is within the margin. Agreement between methods doesn't show that they're right.", "quantities": [{"quantity": "Al 2p3/2 binding energy from the clean face's vacuum level, in eV", "methods_and_checks": ["Plane-wave PAW DFT in VASP 6.6.1, as the difference of total energies with and without a core hole, corrected on a surface for the hole's periodic images. Each functional takes the same structure, which r²SCAN+rVV10 in our DFT code relaxed, mostly from a learned potential's proposal. Each element's binding energies are tied to one measured line, so the functionals' agreement on their size shows little, and it's their changes between members that test them. The runs have a frozen core, and on our test molecules r²SCAN's 2p shifts of Al, Si, P and S were on average 6 to 7% larger than all-electron PySCF's, by up to 0.6 eV, and some metals' were off by as large a share or more. A small shift whose initial- and final-state parts nearly cancel can be off by a larger one. A member with unlike atoms of an element gives the sort that its note names. Unless the quantity names an element, that atom can be of another element from one member to the next, as the one that binds comes first. Outside metals each face has its own zero, its vacuum level, so a change of binding energy between faces includes that of their potentials, and spectra wouldn't show it as it stands. Members can differ in their site and coverage, and their own records have the known errors."], "members": [{"member": "0", "note": "2p3/2 of Al in C4H10Al, bonded to 2 C, and to 2 O of the surface; its own record has a doubt; its sort is unchecked against measurements. Its energy was slow to settle, as La₂O₃'s is without a hole too.", "r²SCAN": 76.26, "HSE06": 76.2, "PBEsol": 76.15}, {"member": "1", "note": "2p3/2 of Al in C2H5Al, bonded to C, and to 3 O of the surface; its own record has a doubt; its sort is unchecked against measurements. Its energy was slow to settle, as La₂O₃'s is without a hole too.", "r²SCAN": 76.12, "HSE06": 76.05, "PBEsol": 76.02}], "agreement": {"margin": 0.1, "all methods": {"on_each_member's_sign": {"agree": 2, "disagree": 0}, "on_each_pair's_order": {"agree": 1, "disagree": 0}}, "HSE06 against r²SCAN": {"on_each_member's_sign": {"agree": 2, "disagree": 0}, "on_each_pair's_order": {"agree": 1, "disagree": 0}, "mean_difference": -0.065, "mean_absolute_difference_as_percent_of_the_mean_size": 0.1, "mean_absolute_difference_in_changes_between_members_as_percent_of_their_mean_size": 7.1}, "PBEsol against r²SCAN": {"on_each_member's_sign": {"agree": 2, "disagree": 0}, "on_each_pair's_order": {"agree": 1, "disagree": 0}, "mean_difference": -0.105, "mean_absolute_difference_as_percent_of_the_mean_size": 0.1, "mean_absolute_difference_in_changes_between_members_as_percent_of_their_mean_size": 7.1}}}, {"quantity": "C 1s binding energy from the clean face's vacuum level, in eV", "methods_and_checks": ["Plane-wave PAW DFT in VASP 6.6.1, as the difference of total energies with and without a core hole, corrected on a surface for the hole's periodic images. Each functional takes the same structure, which r²SCAN+rVV10 in our DFT code relaxed, mostly from a learned potential's proposal. Each element's binding energies are tied to one measured line, so the functionals' agreement on their size shows little, and it's their changes between members that test them. The runs have a frozen core, and on our test molecules r²SCAN's 2p shifts of Al, Si, P and S were on average 6 to 7% larger than all-electron PySCF's, by up to 0.6 eV, and some metals' were off by as large a share or more. A small shift whose initial- and final-state parts nearly cancel can be off by a larger one. A member with unlike atoms of an element gives the sort that its note names. Unless the quantity names an element, that atom can be of another element from one member to the next, as the one that binds comes first. Outside metals each face has its own zero, its vacuum level, so a change of binding energy between faces includes that of their potentials, and spectra wouldn't show it as it stands. Members can differ in their site and coverage, and their own records have the known errors."], "members": [{"member": "0", "note": "1s of C in C4H10Al, bonded to 2 H, C and Al; its own record has a doubt; its sort is unchecked against measurements. Its energy was slow to settle, as La₂O₃'s is without a hole too.", "r²SCAN": 287.4, "HSE06": 287.46, "PBEsol": 287.5}, {"member": "1", "note": "1s of C in C2H5Al, bonded to 2 H, C and Al; its own record has a doubt; its sort is unchecked against measurements. Its energy was slow to settle, as La₂O₃'s is without a hole too.", "r²SCAN": 287.27, "HSE06": 287.33, "PBEsol": 287.38}], "agreement": {"margin": 0.1, "all methods": {"on_each_member's_sign": {"agree": 2, "disagree": 0}, "on_each_pair's_order": {"agree": 1, "disagree": 0}}, "HSE06 against r²SCAN": {"on_each_member's_sign": {"agree": 2, "disagree": 0}, "on_each_pair's_order": {"agree": 1, "disagree": 0}, "mean_difference": 0.06, "mean_absolute_difference_as_percent_of_the_mean_size": 0.0, "mean_absolute_difference_in_changes_between_members_as_percent_of_their_mean_size": 0.0}, "PBEsol against r²SCAN": {"on_each_member's_sign": {"agree": 2, "disagree": 0}, "on_each_pair's_order": {"agree": 1, "disagree": 0}, "mean_difference": 0.105, "mean_absolute_difference_as_percent_of_the_mean_size": 0.0, "mean_absolute_difference_in_changes_between_members_as_percent_of_their_mean_size": 7.7}}}, {"quantity": "shift from the substrate's own line, of a surface atom that the species has changed, in eV", "methods_and_checks": ["Plane-wave PAW DFT in VASP 6.6.1, as the difference of total energies with and without a core hole, corrected on a surface for the hole's periodic images. Each functional takes the same structure, which r²SCAN+rVV10 in our DFT code relaxed, mostly from a learned potential's proposal. Each element's binding energies are tied to one measured line, so the functionals' agreement on their size shows little, and it's their changes between members that test them. The runs have a frozen core, and on our test molecules r²SCAN's 2p shifts of Al, Si, P and S were on average 6 to 7% larger than all-electron PySCF's, by up to 0.6 eV, and some metals' were off by as large a share or more. A small shift whose initial- and final-state parts nearly cancel can be off by a larger one. A member with unlike atoms of an element gives the sort that its note names. Unless the quantity names an element, that atom can be of another element from one member to the next, as the one that binds comes first. Outside metals each face has its own zero, its vacuum level, so a change of binding energy between faces includes that of their potentials, and spectra wouldn't show it as it stands. Members can differ in their site and coverage, and their own records have the known errors."], "members": [{"member": "0", "note": "1s of surface O bonded to 3 La, and to Al of the species; its own record has a doubt; its sort is unchecked against measurements. Its energy was slow to settle, as La₂O₃'s is without a hole too.", "r²SCAN": 0.66, "HSE06": 0.69, "PBEsol": 0.56}, {"member": "1", "note": "1s of surface O bonded to 3 La, and to Al of the species; its own record has a doubt; its sort is unchecked against measurements. Its energy was slow to settle, as La₂O₃'s is without a hole too.", "r²SCAN": 0.46, "HSE06": 0.47, "PBEsol": 0.37}], "agreement": {"margin": 0.1, "all methods": {"on_each_member's_sign": {"agree": 2, "disagree": 0}, "on_each_pair's_order": {"agree": 1, "disagree": 0}}, "HSE06 against r²SCAN": {"on_each_member's_sign": {"agree": 2, "disagree": 0}, "on_each_pair's_order": {"agree": 1, "disagree": 0}, "mean_difference": 0.02, "mean_absolute_difference_as_percent_of_the_mean_size": 3.6, "mean_absolute_difference_in_changes_between_members_as_percent_of_their_mean_size": 10.0}, "PBEsol against r²SCAN": {"on_each_member's_sign": {"agree": 2, "disagree": 0}, "on_each_pair's_order": {"agree": 1, "disagree": 0}, "mean_difference": -0.095, "mean_absolute_difference_as_percent_of_the_mean_size": 17.0, "mean_absolute_difference_in_changes_between_members_as_percent_of_their_mean_size": 5.0}}}]}